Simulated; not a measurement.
{"formula": "Sc5Te2", "space_group": "Cmcm", "property": "relaxed structure and formation energy", "method": {"name": "r²SCAN", "program": "dft", "known_error": "On compounds other than oxides and halides in our tests, it missed measured formation enthalpies by 0.06 eV per atom and volumes by 1.6% on average. Its competing phases and elements may have used any of our builds. Put on one zero, their energies agreed within 0.13 meV per atom in nine of ten, but about one magnetic run in fifty ended in another state."}, "notes": ["A learned potential took the relaxation's first steps, and DFT finished it. No distortion of lower symmetry was looked for, except any that an order of spins or orbitals brings, so the crystal may be unstable against one.", "The values with spin–orbit coupling rest on a further run, with no atom moved and the spins started along c. All the others leave it out.", "The hull is built from a list of measured and predicted phases of these elements, in the same method. Most of those were relaxed by a learned potential and then loosely by DFT, which in a few left the potential's cell as it was.", "In our tests the cohesive energies of 22 transition metals missed by 0.4 eV per atom on average, and a compound carries its elements' errors in proportion.", "The states at the Fermi level are averaged over about 0.1 eV.", "A label such as Sc1 counts that element's sites, in the structure's order.", "The formation energy is relative to hcp Sc (ferromagnetic in r²SCAN, unlike the real metal; the moments lower that metal by about 40 meV per Sc atom) and trigonal Te.", "Our list of phases has no other structure of this formula, so none was compared.", "r²SCAN can give a metal moments that are too large, or that the real one lacks, and can choose the wrong order."], "caution": "Some of these results are doubtful; see the notes after them.", "structure": {"cell": {"a": 4.194, "b": 36.969, "c": 4.165}, "sites": [["Sc", "4c", 0, 0.0326, 0.25], ["Sc", "4c", 0, 0.2499, 0.25], ["Sc", "4c", 0, 0.4654, 0.25], ["Sc", "4c", 0, 0.612, 0.25], ["Sc", "4c", 0, 0.8267, 0.25], ["Te", "4c", 0, 0.6907, 0.25], ["Te", "4c", 0, 0.9059, 0.25]], "relaxed_in": "r²SCAN", "before_relaxation": {"source": "a calculated one from the Alexandria database", "space_group": "Cmcm", "cell": {"a": 4.206, "b": 36.848, "c": 4.18}, "sites": [["Sc", "4c", 0, 0.0328, 0.25], ["Sc", "4c", 0, 0.2499, 0.25], ["Sc", "4c", 0, 0.4657, 0.25], ["Sc", "4c", 0, 0.6117, 0.25], ["Sc", "4c", 0, 0.8258, 0.25], ["Te", "4c", 0, 0.6907, 0.25], ["Te", "4c", 0, 0.9057, 0.25]]}}, "values": {"formation_energy_eV_per_atom": -0.749, "energy_above_hull_meV_per_atom": 47, "cohesive_energy_eV_per_atom": 4.27, "band_gap_eV": 0.0, "states_at_fermi_level_per_eV_per_atom": 0.77, "unenhanced_sommerfeld_coefficient_mJ_per_K2_per_mol_of_atoms": 1.82, "density_g_per_cm3": 4.94, "volume_Å3_per_atom": 23.07, "magnetic_order": "ferromagnetic", "kind_of_order_is_decided_in_this_method": false, "net_moment_μB_per_formula_unit": 1.13, "formation_energy_with_spin_orbit_eV_per_atom": -0.743, "band_gap_with_spin_orbit_eV": 0.0, "states_at_fermi_level_with_spin_orbit_per_eV_per_atom": 0.78, "dimensions_of_bonding": 3, "is_polar": false, "nearest_neighbours_Å": {"Sc–Te": 2.91, "Sc–Sc": 2.96}, "neighbours": {"Sc1 and Sc3": "10 Sc at 2.96 to 3.61 Å and 2 Te at 3.04 to 3.08 Å", "Sc2": "8 Sc (4 at 2.96, 2 at 3.52 and 2 at 3.53 Å) and 4 Te at 3.03 Å", "Sc4 and Sc5": "5 Te at 2.91 to 3.03 Å and 8 Sc at 3.52 to 3.72 Å", "Te1 and Te2": "9 Sc at 2.91 to 3.08 Å"}, "lowest_mixture_of_other_formulas": [{"formula": "Sc8Te3", "space_group": "C2/m", "share_of_atoms": 0.786, "formation_energy_eV_per_atom": -0.761, "structure_is_from": "the Materials Project"}, {"formula": "Sc2Te", "space_group": "Pnma", "share_of_atoms": 0.214, "formation_energy_eV_per_atom": -0.924, "structure_is_from": "the Materials Project"}], "energy_above_that_mixture_meV_per_atom": 47}, "notes_on_the_results": {"notes": ["Through their 2 Te, Sc1 and Sc3 each share edges with 2 Sc, and corners with 12 Sc (Sc–Te–Sc 58 to 138°). Through its 4 Te, Sc2 shares edges with 8 Sc, and corners with 16 Sc (Sc–Te–Sc 87 to 137°). Through their 5 Te, Sc4 and Sc5 each share edges with 12 Sc, and corners with 16 Sc (Sc–Te–Sc 129 to 155°).", "The relaxed crystal is itself among the listed phases, one from Alexandria.", "The magnetic order is undecided, since the lowest states are too close to rank with confidence."]}, "run_times": {"relaxation_and_ground_state": ["The learned potential PET-MAD, first guess at the structure, which DFT may not use (14 atoms): 12 s on 4 vCPUs (AMD EPYC).", "r²SCAN single point, 2 runs (14 atoms): 25 s (160 k-points, light settings) and 32 s (42 k-points, spin-polarised) on 4 vCPUs (AMD EPYC).", "r²SCAN single point, 13 runs (spin-polarised): from 12 s (14 atoms, 160 k-points, light settings) to 9.7 min (56 atoms, 120 k-points, light settings) on 16 vCPUs (AMD EPYC), summing to 19 min.", "r²SCAN relaxation (14 atoms, 140 k-points, spin-polarised, 6 steps): 40 s on 16 vCPUs (AMD EPYC).", "r²SCAN single point, 2 runs (spin-polarised, light settings): 67 s (14 atoms, 160 k-points) and 74 s (28 atoms, 80 k-points) on 16 vCPUs (AMD EPYC).", "r²SCAN single point with band energies (14 atoms, 288 k-points, bands at 155 k-points, spin-polarised): 54 s on 16 vCPUs (AMD EPYC).", "r²SCAN single point with density of states (14 atoms, 77 k-points, 616-point k-mesh for the density of states, spin-polarised): 30 s on 16 vCPUs (AMD EPYC).", "r²SCAN+SOC single point with density of states (14 atoms, 77 k-points, 616-point k-mesh for the density of states): 7.9 min on 16 vCPUs (AMD EPYC).", "Together these used 8.4 vCPU-hours."]}}